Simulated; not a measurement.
{"material": "Mo on F-terminated diamond(001)", "family": "contacts to diamond", "design": {"semiconductor": "diamond", "face": "(001)", "contact": "Mo", "termination": "F"}, "name": "Mo on F-terminated diamond(001)", "semiconductor": "diamond", "semiconductor_face": "(001)", "contact": "Mo", "contact_structure": "bcc", "contact_space_group": "Im-3m", "spin": "none, so any magnetic order is left out", "terminating_element": "F", "segregated_element": null, "method": "Periodic cells of alternating semiconductor and contact, each with two interfaces and its own orientation of the contact, which takes the strain. The learned potential PET-MAD chose each cell's endings and arrangement. Our DFT code then relaxed all but the semiconductor's middle in r²SCAN (PAW, 480 eV). A barrier joins r²SCAN's Fermi level to the bulk's HSE06 band edges through the electrostatic potential in that middle, with spin–orbit coupling in the valence edge. It and the interface energy are means of the cell's two interfaces. The interface energy is against the bulk semiconductor and the strained contact, whose strain energy is the learned potential's, at the chemical potentials given, which are in the middle of any range that is left free, and against the pure element for any added atoms. That with no reservoir has each cell at the potentials that favour it least, of those that the two crystals allow. A relaxation has settled once its forces are under 0.12 eV/Å and the next step promises under 0.03 eV, or once they are under 0.35 eV/Å and two steps have gained under 0.03 eV.", "check_against_measurements": {"summary": "This method failed its comparison with measurements on such contacts. Against published hole barriers of 38 contacts on bare or terminated diamond, it was 0.62 eV off (root mean square), and 0.31 eV too high on average. The difference between two contacts or terminations was 0.66 eV off, which ties with the 0.67 eV of predicting none. Compounds and interface energies are unchecked. That comparison came before terminated faces were made to keep their order, and a rerun of most of those cases was no better. The calculated gap is 5.30 eV, against a measured 5.47 (as quoted by Baumann and Nemanich, Journal of Applied Physics 83, 2072, 1998). So these values are this method's, and aren't known to be a real contact's.", "properties": {}}, "notes": ["with one cell, the barrier is that of the arrangement found, and another search could give a different one", "the interface energy includes the added atoms' binding, against their own gas or crystal, so it can be negative", "every interface is clean and at 0 K; the search lets the outer 3 to 4 Å of each crystal mix, which for a reactive metal can take up most or all of the contact, as that may be only 11 Å thick", "the search is short and can miss the lowest arrangement, and the barriers have no image lowering or band bending", "the k-mesh is shifted to leave out the zone's centre, so states at a band's very edge aren't sampled; a negative barrier means that the Fermi level lies in the band, and its size is rough", "VASP supplied the band edges' small steps from the k-mesh to the true extrema, and the spin–orbit shift", "each face has one terminating atom for each of its outer atoms, and the search favoured arrangements that keep that layer on it under the contact"], "electron_barrier_eV": 0.65, "hole_barrier_eV": 4.65, "hse06_band_gap_eV": 5.3, "interface_energy_J_per_m2": -0.8, "interface_energy_with_no_reservoir_J_per_m2": -0.8, "values_are": "means over the cells", "cells_without_a_result": 0, "barrier_standard_error_eV": 0.23, "barrier_standard_error_is": "from the 0.23 eV by which such a contact's cells usually scatter", "chemical_potentials_against_the_elements_eV": {"C": 0.0, "Mo": 0.0}, "cells": [{"contact_face": "(100)", "contact_strains_percent": [1.1, 1.1], "area_angstrom2": 50.7, "formula": "C160F16Mo40", "electron_barrier_eV": 0.65, "hole_barrier_eV": 4.65, "interface_energy_J_per_m2": -0.8, "k_mesh": [4, 4, 1], "largest_force_eV_per_angstrom": 0.297, "relaxation_settled": true, "thickest_mixed_layer_angstrom": 0.0, "contact_atoms": 40, "contact_atoms_over_3.6_angstrom_from_the_semiconductors": 40, "structure_from_the_learned_potential": {"lattice_angstrom": [[5.035, 5.035, 0.0], [-5.035, 5.035, 0.0], [3.707, 0.069, 34.615]], "species": ["Mo", "Mo", "Mo", "Mo", "Mo", "Mo", "Mo", "Mo", "Mo", "Mo", "Mo", "Mo", "Mo", "Mo", "Mo", "F", "F", "F", "F", "F", "F", "F", "F", "C", "C", "C", "C", "C", "C", "C", "C", "C", "C", "C", "C", "C", "C", "C", "C", "C", "C", "C", "C", "C", "C", "C", "C", "C", "C", "C", "C", "C", "C", "C", "C", "C", "C", "C", "C", "C", "C", "C", "C", "C", "C", "C", "C", "C", "C", "C", "C", "C", "C", "C", "C", "C", "C", "C", "C", "C", "C", "C", "C", "C", "C", "C", "C", "C", "C", "C", "C", "C", "C", "C", "C", "C", "C", "C", "C", "C", "C", "C", "C", "C", "C", "C", "C", "C", "C", "C", "C", "C", "C", "C", "C", "C", "C", "C", "C", "C", "C", "C", "C", "C", "C", "C", "C", "C", "C", "C", "C", "C", "C", "C", "C", "C", "C", "C", "C", "C", "C", "C", "C", "C", "C", "C", "C", "C", "C", "C", "C", "C", "C", "C", "C", "C", "C", "C", "C", "C", "C", "C", "C", "C", "C", "C", "C", "C", "C", "C", "C", "C", "C", "C", "C", "C", "C", "C", "C", "C", "C", "C", "C", "F", "F", "F", "F", "F", "F", "F", "F", "Mo", "Mo", "Mo", "Mo", "Mo", "Mo", "Mo", "Mo", "Mo", "Mo", "Mo", "Mo", "Mo", "Mo", "Mo", "Mo", "Mo", "Mo", "Mo", "Mo", "Mo", "Mo", "Mo", "Mo", "Mo"], "cartesian_positions_angstrom": [[-1.024, 8.333, -15.43], [0.989, 4.305, -15.428], [2.004, 7.327, -15.42], [-2.038, 5.311, -15.421], [-0.017, 1.284, -15.418], [-0.019, 6.317, -13.756], [1.999, 2.288, -13.751], [2.999, 5.311, -13.751], [-4.048, 4.305, -13.744], [-1.024, 3.294, -13.743], [-1.029, 8.382, -12.407], [0.99, 4.261, -12.404], [1.928, 7.336, -12.39], [-0.019, 1.285, -12.388], [-1.96, 5.313, -12.389], [1.256, 1.261, -10.114], [3.775, 6.291, -10.112], [3.753, 3.78, -10.11], [1.275, 3.776, -10.109], [1.287, 6.288, -10.098], [-1.275, 3.78, -10.096], [-1.284, 6.305, -10.1], [-3.761, 3.774, -10.103], [0.811, 8.81, -8.802], [0.803, 1.256, -8.798], [-0.796, 8.804, -8.798], [-0.799, 1.256, -8.799], [-0.81, 3.775, -8.798], [0.795, 3.778, -8.795], [-0.807, 6.291, -8.797], [0.802, 6.292, -8.797], [1.187, 2.518, -8.025], [1.18, 5.035, -8.022], [-3.853, 5.033, -8.022], [3.852, 5.031, -8.027], [-1.187, 2.515, -8.023], [-1.186, 7.549, -8.024], [-1.186, 5.034, -8.022], [1.183, 7.552, -8.024], [2.516, 5.032, -7.207], [2.52, 2.512, -7.202], [-2.519, 2.513, -7.205], [-2.519, 5.032, -7.208], [-0.001, 10.069, -7.034], [-0.005, 5.036, -7.032], [-0.002, 2.517, -7.035], [-0.0, 7.55, -7.034], [2.513, 3.774, -6.278], [2.52, 6.292, -6.276], [-2.521, 3.774, -6.279], [-2.52, 6.287, -6.277], [-0.0, 3.776, -6.178], [-0.0, 1.257, -6.179], [-0.002, 8.809, -6.181], [-0.002, 6.294, -6.176], [1.271, 6.293, -5.338], [1.27, 3.775, -5.335], [3.766, 6.291, -5.336], [-1.274, 3.773, -5.337], [-3.767, 3.776, -5.339], [3.762, 3.774, -5.342], [-3.765, 6.293, -5.338], [-1.275, 6.29, -5.337], [-1.272, 2.514, -4.448], [3.764, 5.031, -4.45], [1.273, 7.552, -4.45], [1.273, 2.515, -4.449], [-3.764, 5.034, -4.449], [-1.272, 5.032, -4.448], [1.271, 5.035, -4.45], [-1.272, 7.551, -4.452], [0.0, 0.0, -3.561], [0.0, 2.518, -3.561], [-2.518, 2.518, -3.561], [-2.518, 5.036, -3.561], [2.518, 2.518, -3.561], [2.518, 5.036, -3.561], [0.0, 5.036, -3.561], [0.0, 7.553, -3.561], [0.0, 1.259, -2.67], [0.0, 3.777, -2.67], [-2.518, 3.777, -2.67], [-2.518, 6.294, -2.67], [2.518, 3.777, -2.67], [2.518, 6.294, -2.67], [0.0, 6.294, -2.67], [0.0, 8.812, -2.67], [-3.777, 3.777, -1.78], [1.259, 1.259, -1.78], [-1.259, 1.259, -1.78], [-1.259, 3.777, -1.78], [-1.259, 6.294, -1.78], [3.777, 3.777, -1.78], [1.259, 3.777, -1.78], [1.259, 6.294, -1.78], [-3.777, 5.036, -0.89], [1.259, 2.518, -0.89], [-1.259, 2.518, -0.89], [-1.259, 5.036, -0.89], [-1.259, 7.553, -0.89], [3.777, 5.036, -0.89], [1.259, 5.036, -0.89], [1.259, 7.553, -0.89], [-2.518, 2.518, 0.0], [-2.518, 5.036, 0.0], [0.0, 0.0, 0.0], [0.0, 2.518, 0.0], [0.0, 5.036, 0.0], [0.0, 7.553, 0.0], [2.518, 2.518, 0.0], [2.518, 5.036, 0.0], [-2.518, 3.777, 0.89], [-2.518, 6.294, 0.89], [0.0, 1.259, 0.89], [0.0, 3.777, 0.89], [0.0, 6.294, 0.89], [0.0, 8.812, 0.89], [2.518, 3.777, 0.89], [2.518, 6.294, 0.89], [-1.259, 1.259, 1.78], [-1.259, 3.777, 1.78], [-3.777, 3.777, 1.78], [1.259, 1.259, 1.78], [1.259, 3.777, 1.78], [1.259, 6.294, 1.78], [-1.259, 6.294, 1.78], [3.777, 3.777, 1.78], [-1.259, 2.518, 2.67], [-1.259, 5.036, 2.67], [-3.777, 5.036, 2.67], [1.259, 2.518, 2.67], [1.259, 5.036, 2.67], [1.259, 7.553, 2.67], [-1.259, 7.553, 2.67], [3.777, 5.036, 2.67], [0.0, 0.0, 3.561], [0.0, 2.518, 3.561], [-2.518, 2.518, 3.561], [-2.518, 5.036, 3.561], [2.518, 2.518, 3.561], [2.518, 5.036, 3.561], [0.0, 5.036, 3.561], [0.0, 7.553, 3.561], [0.007, 6.294, 4.448], [-2.533, 3.776, 4.451], [0.006, 1.258, 4.448], [-2.527, 6.295, 4.45], [2.506, 6.294, 4.448], [0.004, 3.776, 4.451], [2.506, 3.777, 4.45], [0.008, 8.813, 4.447], [3.774, 6.298, 5.291], [-1.259, 6.296, 5.292], [-1.264, 3.78, 5.295], [3.776, 3.782, 5.29], [1.258, 6.295, 5.385], [-3.78, 6.296, 5.387], [1.257, 3.778, 5.389], [1.253, 8.81, 5.389], [-1.259, 5.041, 6.148], [-1.268, 2.52, 6.15], [-1.26, 7.558, 6.143], [3.773, 5.04, 6.147], [1.256, 7.55, 6.315], [-3.779, 5.036, 6.315], [1.253, 5.038, 6.318], [1.253, 2.519, 6.319], [-0.08, 5.039, 7.14], [-2.445, 7.555, 7.134], [-0.079, 7.555, 7.132], [4.956, 5.037, 7.136], [-0.082, 2.52, 7.138], [-2.443, 5.036, 7.133], [-2.45, 2.518, 7.141], [2.589, 5.037, 7.139], [-0.466, 3.78, 7.913], [2.976, 3.777, 7.91], [-2.069, 6.295, 7.911], [-0.462, 1.259, 7.916], [2.975, 6.294, 7.916], [-0.453, 8.81, 7.915], [-0.46, 6.299, 7.912], [-2.074, 3.779, 7.919], [-2.531, 3.78, 9.219], [0.016, 6.292, 9.215], [-2.546, 6.312, 9.214], [2.49, 3.775, 9.22], [0.018, 8.815, 9.212], [0.02, 3.77, 9.222], [-0.013, 1.257, 9.228], [2.518, 6.288, 9.228], [-3.274, 5.377, 11.528], [3.691, 6.379, 11.525], [0.613, 7.4, 11.532], [-0.327, 4.314, 11.539], [2.698, 3.4, 11.552], [-2.347, 3.358, 12.884], [-0.337, 9.405, 12.887], [0.674, 2.353, 12.89], [1.673, 5.374, 12.89], [-1.344, 6.381, 12.898], [3.692, 6.385, 14.551], [0.678, 7.393, 14.554], [-3.364, 5.375, 14.554], [-0.338, 4.371, 14.561], [2.685, 3.364, 14.566], [-0.334, 9.405, 16.061], [-1.343, 6.383, 16.064], [-2.352, 3.361, 16.058], [1.677, 5.379, 16.065], [0.672, 2.351, 16.065], [3.691, 6.384, 17.688], [2.682, 3.362, 17.696], [-3.36, 5.38, 17.689], [0.67, 7.388, 17.688], [-0.335, 4.371, 17.693]]}, "structure_relaxed_in_r2scan": {"lattice_angstrom": [[5.035, 5.035, 0.0], [-5.035, 5.035, 0.0], [3.72, 0.047, 36.34]], "species": ["Mo", "Mo", "Mo", "Mo", "Mo", "Mo", "Mo", "Mo", "Mo", "Mo", "Mo", "Mo", "Mo", "Mo", "Mo", "F", "F", "F", "F", "F", "F", "F", "F", "C", "C", "C", "C", "C", "C", "C", "C", "C", "C", "C", "C", "C", "C", "C", "C", "C", "C", "C", "C", "C", "C", "C", "C", "C", "C", "C", "C", "C", "C", "C", "C", "C", "C", "C", "C", "C", "C", "C", "C", "C", "C", "C", "C", "C", "C", "C", "C", "C", "C", "C", "C", "C", "C", "C", "C", "C", "C", "C", "C", "C", "C", "C", "C", "C", "C", "C", "C", "C", "C", "C", "C", "C", "C", "C", "C", "C", "C", "C", "C", "C", "C", "C", "C", "C", "C", "C", "C", "C", "C", "C", "C", "C", "C", "C", "C", "C", "C", "C", "C", "C", "C", "C", "C", "C", "C", "C", "C", "C", "C", "C", "C", "C", "C", "C", "C", "C", "C", "C", "C", "C", "C", "C", "C", "C", "C", "C", "C", "C", "C", "C", "C", "C", "C", "C", "C", "C", "C", "C", "C", "C", "C", "C", "C", "C", "C", "C", "C", "C", "C", "C", "C", "C", "C", "C", "C", "C", "C", "C", "C", "F", "F", "F", "F", "F", "F", "F", "F", "Mo", "Mo", "Mo", "Mo", "Mo", "Mo", "Mo", "Mo", "Mo", "Mo", "Mo", "Mo", "Mo", "Mo", "Mo", "Mo", "Mo", "Mo", "Mo", "Mo", "Mo", "Mo", "Mo", "Mo", "Mo"], "cartesian_positions_angstrom": [[-1.027, 8.335, -16.396], [0.988, 4.304, -16.393], [1.995, 7.326, -16.396], [-2.033, 5.313, -16.396], [-0.019, 1.285, -16.396], [-0.019, 6.32, -14.718], [1.996, 2.292, -14.714], [3.003, 5.312, -14.714], [-4.048, 4.307, -14.719], [-1.025, 3.297, -14.719], [-1.019, 8.331, -13.399], [0.982, 4.305, -13.4], [1.991, 7.336, -13.401], [-0.019, 1.285, -13.399], [-2.027, 5.302, -13.402], [1.264, 1.254, -10.094], [3.774, 6.296, -10.095], [3.767, 3.78, -10.087], [1.275, 3.774, -10.086], [1.269, 6.293, -10.092], [-1.265, 3.775, -10.091], [-1.263, 6.296, -10.09], [-3.77, 3.78, -10.096], [0.809, 8.813, -8.827], [0.811, 1.259, -8.825], [-0.809, 8.815, -8.82], [-0.809, 1.259, -8.824], [-0.809, 3.775, -8.824], [0.816, 3.776, -8.822], [-0.807, 6.294, -8.82], [0.813, 6.295, -8.824], [1.184, 2.516, -8.014], [1.181, 5.037, -8.014], [-3.854, 5.036, -8.017], [3.854, 5.038, -8.014], [-1.183, 2.517, -8.017], [-1.18, 7.555, -8.014], [-1.184, 5.035, -8.019], [1.185, 7.555, -8.017], [2.516, 5.035, -7.208], [2.519, 2.516, -7.206], [-2.517, 2.519, -7.211], [-2.518, 5.034, -7.214], [0.002, 10.07, -7.031], [-0.003, 5.035, -7.03], [0.0, 2.519, -7.032], [0.006, 7.553, -7.031], [2.518, 3.777, -6.279], [2.518, 6.297, -6.282], [-2.517, 3.777, -6.283], [-2.519, 6.29, -6.283], [-0.0, 3.776, -6.176], [0.0, 1.26, -6.179], [-0.0, 8.812, -6.177], [-0.0, 6.295, -6.179], [1.271, 6.294, -5.34], [1.27, 3.775, -5.338], [3.764, 6.294, -5.34], [-1.273, 3.776, -5.34], [-3.762, 3.776, -5.339], [3.764, 3.776, -5.338], [-3.764, 6.295, -5.34], [-1.272, 6.294, -5.342], [-1.272, 2.517, -4.451], [3.763, 5.036, -4.449], [1.272, 7.553, -4.451], [1.272, 2.516, -4.448], [-3.763, 5.036, -4.451], [-1.272, 5.036, -4.452], [1.272, 5.036, -4.45], [-1.272, 7.552, -4.449], [0.0, 0.0, -3.561], [0.0, 2.518, -3.561], [-2.518, 2.518, -3.561], [-2.518, 5.036, -3.561], [2.518, 2.518, -3.561], [2.518, 5.036, -3.561], [0.0, 5.036, -3.561], [0.0, 7.553, -3.561], [0.0, 1.259, -2.67], [0.0, 3.777, -2.67], [-2.518, 3.777, -2.67], [-2.518, 6.294, -2.67], [2.518, 3.777, -2.67], [2.518, 6.294, -2.67], [0.0, 6.294, -2.67], [0.0, 8.812, -2.67], [-3.777, 3.777, -1.78], [1.259, 1.259, -1.78], [-1.259, 1.259, -1.78], [-1.259, 3.777, -1.78], [-1.259, 6.294, -1.78], [3.777, 3.777, -1.78], [1.259, 3.777, -1.78], [1.259, 6.294, -1.78], [-3.777, 5.036, -0.89], [1.259, 2.518, -0.89], [-1.259, 2.518, -0.89], [-1.259, 5.036, -0.89], [-1.259, 7.553, -0.89], [3.777, 5.036, -0.89], [1.259, 5.036, -0.89], [1.259, 7.553, -0.89], [-2.518, 2.518, 0.0], [-2.518, 5.036, 0.0], [0.0, 0.0, 0.0], [0.0, 2.518, 0.0], [0.0, 5.036, 0.0], [0.0, 7.553, 0.0], [2.518, 2.518, 0.0], [2.518, 5.036, 0.0], [-2.518, 3.777, 0.89], [-2.518, 6.294, 0.89], [0.0, 1.259, 0.89], [0.0, 3.777, 0.89], [0.0, 6.294, 0.89], [0.0, 8.812, 0.89], [2.518, 3.777, 0.89], [2.518, 6.294, 0.89], [-1.259, 1.259, 1.78], [-1.259, 3.777, 1.78], [-3.777, 3.777, 1.78], [1.259, 1.259, 1.78], [1.259, 3.777, 1.78], [1.259, 6.294, 1.78], [-1.259, 6.294, 1.78], [3.777, 3.777, 1.78], [-1.259, 2.518, 2.67], [-1.259, 5.036, 2.67], [-3.777, 5.036, 2.67], [1.259, 2.518, 2.67], [1.259, 5.036, 2.67], [1.259, 7.553, 2.67], [-1.259, 7.553, 2.67], [3.777, 5.036, 2.67], [0.0, 0.0, 3.561], [0.0, 2.518, 3.561], [-2.518, 2.518, 3.561], [-2.518, 5.036, 3.561], [2.518, 2.518, 3.561], [2.518, 5.036, 3.561], [0.0, 5.036, 3.561], [0.0, 7.553, 3.561], [0.008, 6.294, 4.449], [-2.526, 3.776, 4.448], [0.008, 1.26, 4.45], [-2.525, 6.294, 4.449], [2.509, 6.294, 4.449], [0.007, 3.777, 4.449], [2.509, 3.776, 4.449], [0.009, 8.812, 4.449], [3.776, 6.292, 5.294], [-1.258, 6.295, 5.292], [-1.258, 3.776, 5.293], [3.776, 3.779, 5.292], [1.259, 6.294, 5.389], [-3.776, 6.295, 5.39], [1.258, 3.778, 5.389], [1.26, 8.811, 5.389], [-1.259, 5.036, 6.141], [-1.26, 2.517, 6.141], [-1.259, 7.554, 6.14], [3.774, 5.034, 6.144], [1.258, 7.553, 6.315], [-3.778, 5.034, 6.315], [1.259, 5.036, 6.315], [1.259, 2.519, 6.316], [-0.075, 5.036, 7.127], [-2.441, 7.555, 7.126], [-0.077, 7.552, 7.125], [4.957, 5.033, 7.124], [-0.077, 2.519, 7.125], [-2.443, 5.038, 7.126], [-2.442, 2.516, 7.126], [2.594, 5.036, 7.128], [-0.449, 3.777, 7.933], [2.966, 3.776, 7.936], [-2.066, 6.295, 7.932], [-0.452, 1.259, 7.929], [2.964, 6.296, 7.939], [-0.451, 8.81, 7.933], [-0.444, 6.296, 7.937], [-2.067, 3.777, 7.931], [-2.521, 3.772, 9.2], [0.028, 6.291, 9.203], [-2.53, 6.296, 9.201], [2.51, 3.781, 9.208], [0.002, 8.811, 9.205], [0.012, 3.775, 9.205], [0.007, 1.26, 9.197], [2.504, 6.294, 9.209], [-3.352, 5.345, 12.365], [3.704, 6.359, 12.362], [0.67, 7.397, 12.365], [-0.336, 4.353, 12.357], [2.712, 3.352, 12.36], [-2.334, 3.339, 13.68], [-0.329, 9.391, 13.69], [0.686, 2.347, 13.671], [1.679, 5.364, 13.672], [-1.34, 6.361, 13.676], [3.7, 6.37, 15.356], [0.679, 7.371, 15.356], [-3.344, 5.361, 15.356], [-0.327, 4.352, 15.353], [2.69, 3.346, 15.355], [-0.328, 9.388, 16.834], [-1.335, 6.367, 16.823], [-2.341, 3.344, 16.825], [1.687, 5.361, 16.822], [0.681, 2.338, 16.822], [3.701, 6.367, 18.474], [2.694, 3.346, 18.474], [-3.348, 5.36, 18.475], [0.68, 7.374, 18.474], [-0.327, 4.353, 18.472]]}}], "run_times": ["structure search with the learned potential PET-MAD, 2 runs (210 to 216 atoms): 1,531 to 2,177 s each on 16 vCPUs (AMD EPYC).", "r²SCAN relaxation in our DFT code (216 atoms): 419 s on 16 vCPUs (AMD EPYC).", "r²SCAN single point in our DFT code (216 atoms): 599 s on 16 vCPUs (AMD EPYC)."]}